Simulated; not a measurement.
{"formula": "Al2O3", "space_group": "C2/m", "property": "a calculation that gave no result", "of": {"calculation": "a search for hops in a learned potential", "settings": {"ion": "Al", "by": "interstitial"}}, "method": {"name": "a search for hops in a learned potential, for the crystal as relaxed in r²SCAN", "program": "UPET 0.3.1, and the DFT code"}, "notes": ["The remaining notes are on the crystal's structure and ground state.", "A real form can lie above another if it is made at high pressure or temperature. DFT can also misrank two forms, as r²SCAN puts rutile above anatase, and hcp Co above bcc.", "The gap in r²SCAN is typically 20 to 30% too narrow, by our tests."], "structure": {"cell": {"a": 11.809, "b": 2.91, "c": 5.62, "beta": 104.05}, "sites": [["Al", "4i", 0.0904, 0, 0.2957], ["Al", "4i", 0.342, 0, 0.1828], ["O", "4i", 0.1606, 0, 0.6089], ["O", "4i", 0.1735, 0, 0.067], ["O", "4i", 0.4952, 0, 0.7573]], "relaxed_in": "r²SCAN", "starting_structure": "a measured one from the Crystallography Open Database"}, "ground_state": {"method": "r²SCAN", "program": "dft", "energy_above_hull_meV_per_atom": 21, "magnetic_order": "none"}, "notes_on_the_results": {"notes": ["No barrier is given for interstitial Al, since the search in the learned potential failed to reach the saddle of a hop that may decide the barrier, and a second search, in PET-OMat, gave no sound path either. So DFT had no sound path to calculate. The search ran in the learned potential PET-MAD, in a supercell of 60 atoms that repeats every 8.3 Å, with the crystal's lattice held. The interstitial and its saddles were then relaxed again in a cell of 300 atoms (14.2 Å), whose energies are given. The potential has no notion of charge. The interstitial can rest in several forms. Form A is a pair of Al atoms 2.25 Å apart that share one Al2 site. Form B, which is 0.59 eV lower, is at (0.24, 0.50, 0.54), with 3 O at 1.78 to 1.87 Å, 1 more O at 2.10 Å and 4 Al at 2.38 to 2.49 Å. Form C, which is 0.60 eV lower, is a pair of Al atoms 2.31 Å apart that share one Al1 site. Energies are counted from the interstitial's lowest form. The interstitial's lowest hops are one from form B to form B, of 1.54 Å, with its saddle at 0.26 eV (1.04 in the smaller cell); one from form C to form C, in which 3 atoms move together, by 1.65, 1.45 and 1.45 Å, at 0.31 eV (1.44 in the smaller cell); one from form C to form B, in which 3 atoms move together, by 2.53, 2.04 and 1.45 Å, at 0.34 eV (1.46 in the smaller cell); one from form C to form C, of 1.15 Å along b, at 0.59 eV in the smaller cell; one from form C to form B, in which 2 atoms move together, by 1.31 and 1.08 Å, at 0.98 eV. A saddle that is given only for the smaller cell couldn't be followed into the larger. Of 40 candidate hops, 13 were followed to a saddle, and 6 of those proved to be several hops in a row. As the potential relaxes them, without DFT, the hops that it followed to a saddle cross the crystal along b at 0.26 eV, which fails a check and may be far off. That figure doesn't count as a value. Halfway along, and roughly relaxed by the potential in the smaller cell, one hop whose saddle wasn't reached lies at 0.29 eV. The search broke down there, so that is no result. Its band had its highest image at 9.22 eV when given up, which is no result either. The search was then repeated with PET-OMat as the potential. As the potential relaxes them, without DFT, the hops that it followed to a saddle cross the crystal along b at 0.32 eV, which fails a check and may be far off. That figure doesn't count as a value. Halfway along, and roughly relaxed by the potential in the smaller cell, 3 hops whose saddles weren't reached lie at 0.30 eV (though its saddle is probably over 0.70), 0.54 eV (though its saddle is probably over 0.80) and 0.91 eV. The search broke down there, so that is no result. One of their bands had its highest image at 50.64 eV when given up, which is no result either. Every barrier, place, length and energy here, but the perfect crystal's, comes from structures that the learned potential relaxed and DFT didn't. Fixed settings of the search for hops, unless a run says otherwise: BFGS relaxes the defect's forms to 0.015 eV/Å or for 150 steps, whichever comes first. Each hop is first relaxed halfway along, in up to 5 of the roomiest ways past the atoms in between. Only hops that may bear on a barrier, and a few more, get a band, by one of those ways. Another way gets one only if its middle lies below that band's top, so a lower way can be missed. A band starts with 5 to 9 images between its ends, and has springs of 1 eV/Å² and the improved tangent. FIRE moves it to 0.3 eV/Å or for 25 steps, and then, with its top image climbing and looser limits for the others, to 0.04 eV/Å or for 80 steps. A band that passes a resting place is split there. A top image that hasn't settled is then moved on its own, by BFGS. A hop is given up if its ends relax to other places, if over 0.12 eV/Å is left on its top image, or if an atom jumps over 2.2 Å between images. In a larger cell BFGS relaxes each form and saddle to 0.01 eV/Å or for 110 steps, with a saddle kept from moving along its band. Any band still running 120 minutes into the search is stopped, and so is any relaxation at 180 minutes. Within one search, any second potential only recalculates the energies, with no atom moved, and its figures aren't given here.", "The remaining notes are on the crystal's structure and ground state.", "The crystal lies 21 meV per atom above another structure of this formula, a measured one (COD 2300448) in space group R-3c."]}, "run_times": {"this_calculation": ["The learned potential PET-MAD, relaxations and nudged elastic bands for an interstitial's hops, then single points of the smaller cell in PET-OMat (61 atoms, at least 13 paths, minima and saddles relaxed again with 301 atoms): 1.8 h on 16 vCPUs (AMD EPYC).", "The learned potential PET-OMat, relaxations and nudged elastic bands for an interstitial's hops, then single points of the smaller cell in PET-MAD (61 atoms, at least 14 paths, minima and saddles relaxed again with 301 atoms): 85 min on 16 vCPUs (AMD EPYC).", "Together these used 52 vCPU-hours."]}}